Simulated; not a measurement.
{"formula": "Ba3Ca2Si2N6", "space_group": "C2/c", "property": "point defect", "of": {"defect": "Ba vacancy", "site": ["Ba", "8f", 0.0599, 0.2373, 0.9923]}, "method": {"name": "HSE06 supercell at one k-point, with the atoms held where r²SCAN left them after a search in PBEsol, and corrected for its size", "program": "VASP 6.6.1, with our DFT code for the band gap and the permittivities, and pydefect 0.10.1 for the correction", "known_error": "This sort of defect wasn't checked systematically, but donors' levels deeper than 0.1 eV were 0.3 eV from measured ones on average, and anion vacancies' 0.5 eV; it binds localised holes less deeply than our study in r²SCAN, by up to 2 eV in the widest gaps."}, "notes": ["At a charge of 0 or above, the vacancy's holes can bond the anions around it in many ways. So further starting structures brought those anions together, or moved one towards the empty site. The most promising new structures, if any, were also relaxed in r²SCAN, and count where it finds them clearly lower. A still lower one isn't ruled out.", "The remaining notes are on the crystal's structure and ground state.", "The gap in r²SCAN is typically 20 to 30% too narrow, by our tests."], "caution": "Some of these results are doubtful; see the notes after them.", "structure": {"cell": {"a": 10.06, "b": 6.833, "c": 13.288, "beta": 101.51}, "sites": [["Ba", "4e", 0, 0.0964, 0.25], ["Ba", "8f", 0.0599, 0.2373, 0.9923], ["Ca", "8f", 0.152, 0.4406, 0.7174], ["Si", "8f", 0.221, 0.3511, 0.4205], ["N", "8f", 0.0637, 0.4535, 0.3707], ["N", "8f", 0.1671, 0.1036, 0.6613], ["N", "8f", 0.2126, 0.0908, 0.4461]], "relaxed_in": "r²SCAN", "starting_structure": "a calculated one from the Materials Project"}, "values": {"host_band_gap_eV": 2.63, "stable_charges": [0, -1, -2], "further_charges_may_be_stable": true, "transition_levels": [{"charges": "0/-1", "above_valence_band_eV": null, "below_conduction_band_eV": null}, {"charges": "-1/-2", "above_valence_band_eV": 0.69, "below_conduction_band_eV": 1.94}]}, "ground_state": {"method": "r²SCAN", "program": "our DFT code", "energy_above_hull_meV_per_atom": 0, "magnetic_order": "none"}, "notes_on_the_results": {"notes": ["Charges from +2 to −2 were calculated, in a supercell of 78 atoms whose images lie 10.1 Å apart. There, at one mean-value k-point, away from Γ, VASP relaxed 29 defect structures with PBEsol, and then, with r²SCAN, the best at each charge that the defect held. A relaxation stops, often at its first step in the second functional, once it is predicted to gain under 4 meV more in the first or 8 meV in the second, and that gain is counted. One that runs out of steps may have up to 50 meV left. The size correction (after Kumagai and Oba) uses a static permittivity of 16.4 to 19.9 by axis. Of two sites it is on the one that is lowest at a charge of −2, by 0.42 eV in PBEsol. Its other charges were started only there, and on another site its levels may differ.", "VASP then ran HSE06 on two of the defect's structures and on the perfect cell, with the atoms held. Those are the states that were stable in r²SCAN or might become so, and the hybrid hasn't tested any other charge. The valence-band top is the perfect cell's highest level, moved by r²SCAN's step from its k-point to the true top, and the gap of 2.6 eV is HSE06's by our DFT code.", "As the Fermi level rises through the gap, the defect's charge goes from 0 to −1, then −2. (0/−1) isn't settled: at a charge of 0, a further hole may well be held like the one before it, but this method can't show by how much. (−1/−2) lies 0.69 eV above the valence-band top and 1.94 eV below the conduction-band bottom. It isn't known whether the defect can turn positive.", "Counting from the valence-band top, the study from r²SCAN's energies, in the same gap, has (0/−1) not settled; (−1/−2) at 0.76 eV. That study's energy at a charge of −1 isn't plain r²SCAN's, whose self-interaction tends to spread a carrier. The trapped hole's energy is taken from its orbital, as calculated in the same structure without that carrier.", "At a charge of −2, its 5 nearest N (at first 2.67 to 3.17 Å away) move about 0.1 Å outwards. At a charge of −1, with one unpaired electron and 84% of the atoms' spin on two N, its 5 nearest N (at first 2.67 to 3.17 Å away) move about 0.1 Å outwards.", "With self-interaction taken out, the study in r²SCAN traps a hole 0.76 eV from the valence-band top, at a charge of −1. Methods can differ by half an eV or more on such a carrier, even on one structure.", "The study in r²SCAN has these doubts, which the hybrid hasn't tested. With the Fermi level at the valence-band top, Ca on Ba's site and a distant vacancy of Ca together cost 1.5 eV less, so there this vacancy may turn into such a pair.", "HSE06 often makes so wide a gap too narrow, by a few tenths of an eV or, in the widest, by over 2 eV, so levels may lie further from one edge or both than is given, and one just inside the true gap may be missed."]}, "run_times": {"this_property": ["Our DFT code, r²SCAN single point (26 atoms, 24 k-points): 15 s on 4 vCPUs (AMD EPYC).", "Our DFT code, HSE06 single point with band energies (26 atoms, 30 k-points, bands at 2 k-points): 3.7 min on 16 vCPUs (AMD EPYC).", "Our DFT code, r²SCAN single point with band energies (26 atoms, 42 k-points, bands at 4 k-points): 9 s on 16 vCPUs (AMD EPYC).", "Our DFT code, r²SCAN DFPT Γ-point phonons, permittivity and Born charges with their ground state (26 atoms, 36 k-points, further k-points of its own for the field's response): 2.3 min on 16 vCPUs (AMD EPYC).", "pydefect, finite-size charge corrections, 34 runs: 2 to 10 s each on 4 vCPUs, summing to 98 s.", "Its runs, timed or not, include those on the perfect crystal, and the semilocal search for the defect's structures."]}}